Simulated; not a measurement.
{"formula": "TaMn2FeC", "space_group": "P4/mmm", "property": "magnetic moments under pressure", "method": {"name": "r²SCAN, from cells of slightly less and more volume with the shape and atoms relaxed, at 0 K", "program": "dft", "known_error": "In our tests of r²SCAN on three strongly magnetic metals, the net moment's fall with pressure was within 12% of the measured one in two of them, but three times too small in YFe₂, and in 29 crystals whose d ln m/d ln V was 1 or more, another meta-GGA found no magnetic order in half, and typically differed by a factor of two in the rest."}, "notes": ["r²SCAN can give V, Cr or Mn moments that are too large, or that the real metal lacks, and may then make it far too soft. In one test, on ten metals in which a third or more of the atoms were of those elements and had at least 1 μB, three bulk moduli were 24 to 43% below the measured ones, and the rest within 18%.", "The values leave out spin–orbit coupling.", "The remaining notes are on the crystal's structure and ground state.", "r²SCAN puts the magnetic metals Cr, Fe and Co too low in energy beside many of their compounds, so one that has been made can seem unstable, most of all where that element is among its competing phases.", "r²SCAN can give a metal moments that are too large, or that the real one lacks, and can choose the wrong order."], "structure": {"cell": {"a": 3.819, "c": 3.842}, "sites": [["Ta", "1a", 0, 0, 0], ["Mn", "2e", 0, 0.5, 0.5], ["Fe", "1c", 0.5, 0.5, 0], ["C", "1d", 0.5, 0.5, 0.5]], "relaxed_in": "r²SCAN", "starting_structure": "a calculated one from the Alexandria database"}, "values": {"log_moment_slope_with_log_volume": 2.95, "hydrostatic_bulk_modulus_GPa": 217}, "ground_state": {"method": "r²SCAN", "program": "dft", "energy_above_hull_meV_per_atom": 287, "magnetic_order": "ferrimagnetic"}, "notes_on_the_results": {"notes": ["With 2% less and more volume (steps of 0.02 in ln V), and the shape and atoms relaxed, in the same magnetic order, the pressure changes by +4.53 and −4.14 GPa, which is a bulk modulus of 217 GPa. Each 1% of volume changes a by 0.28% and c by 0.43%.", "The integral of the spin density's size, which is 0.97 μB per atom, changes by −5.97% when squeezed and by +5.82% when stretched, so d ln m/d ln V is 2.95. The net moment changes by −0.026 and +0.027 μB per formula unit."]}, "run_times": {"this_property": ["r²SCAN relaxation in a fixed cell, 5 runs (5 atoms, 1,458 k-points, spin-polarised, 1 step): 9 to 12 s each on 16 vCPUs (Intel Xeon), summing to 50 s."]}}